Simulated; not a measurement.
{"formula": "Rb3NaTh2S6", "space_group": "C2/m", "property": "lattice thermal conductivity", "of": {"temperature_K": 600}, "method": {"name": "the phonons' Boltzmann equation with three-phonon, four-phonon and isotope scattering, and wave-like tunnelling between branches, on forces from r²SCAN+rVV10", "program": "The DFT code, phono3py 4.13 and FourPhonon 1.3, with our own scripts for the force constants", "known_error": "In our test of r²SCAN near 300 K on 7 crystals with such strongly damped phonons, it was typically a factor of 1.4 from the measured value, and mostly too low."}, "notes": ["Rb and Na are ordered here on sites with like surroundings, over which a real sample may mix them at random. The conductivity is the ordered model's. Scattering by disorder is left out, so the disordered alloy's may be several times lower, above all where it mixes unlike masses.", "The conductivity is a mean over directions, for the perfect lattice as it is at 0 K, whether or not that survives to this temperature.", "The force constants were fitted to the forces in 118 randomly displaced supercells, with Born charges found by perturbation theory with r²SCAN.", "The strongest bonds set the cubic forces' share, which says little of a loosely held atom.", "The carriers' medians are weighted by the heat that each mode carries, and that of the free path needn't be the product of the other two. These medians follow whichever modes still carry the heat, so more scattering can raise them.", "Branches are counted from the lowest at each wavevector.", "The phonons' mesh has 810 wavevectors, and a listed mode's share of the heat is that of all its equivalent wavevectors together. The modes nearest Γ also stand for the longer waves that the mesh misses, so their shares, and those of the lowest frequencies, depend on the mesh.", "Tunnelling between branches is in the conductivity, and is left out of the shares of the heat and of the medians.", "An element's sites are numbered in the order in which the structure lists them.", "Wavevectors q are in the reciprocal axes of the conventional cell. After ≡ comes the shortest equivalent one.", "The vibrations are calculated without spin–orbit coupling, which can shift them with such heavy atoms.", "The remaining notes are on the crystal's structure and ground state.", "The gap in r²SCAN+rVV10 is typically 20 to 30% too narrow, by our tests."], "caution": "Some of these results are doubtful; see the notes after them.", "structure": {"cell": {"a": 7.295, "b": 12.628, "c": 7.965, "beta": 107.55}, "sites": [["Rb", "2a", 0, 0, 0], ["Rb", "4g", 0, 0.3436, 0], ["Na", "2d", 0, 0.5, 0.5], ["Th", "4h", 0, 0.1675, 0.5], ["S", "4i", 0.2119, 0, 0.696], ["S", "8j", 0.2452, 0.3218, 0.7018]], "relaxed_in": "r²SCAN+rVV10", "starting_structure": "a calculated one from the Alexandria database"}, "values": {"conductivity_W_per_m_K": 0.84, "conductivity_by_axis_W_per_m_K": {"a": 0.89, "b": 0.79, "c": 0.85}, "principal_conductivities_W_per_m_K": [0.79, 0.83, 0.89], "isotopically_pure_conductivity_W_per_m_K": 0.84, "conductivity_in_100_nm_grains_W_per_m_K": 0.73, "conductivity_by_axis_within_one_100_nm_grain_W_per_m_K": {"a": 0.78, "b": 0.7, "c": 0.71}, "frequency_below_which_heat_is_carried_in_100_nm_grains_cm-1": {"50%": 41, "90%": 93}, "percent_of_heat_by_the_lowest_three_branches_in_100_nm_grains": 76, "lattice_thermal_diffusivity_mm2_per_s": 0.6, "isochoric_heat_capacity_MJ_per_m3_K": 1.4, "heat_carriers": {"median_free_path_nm": 11, "median_speed_km_per_s": 1.8, "median_lifetime_ps": 5.1, "percent_of_heat_capacity_that_carries_half_the_heat": 1.3}, "frequency_below_which_heat_is_carried_cm-1": {"50%": 38, "90%": 86}, "percent_of_heat_by_frequency_cm-1": {"0 to 20": 20, "20 to 40": 35, "40 to 60": 26, "60 to 80": 8, "80 to 100": 4, "100 to 120": 3, "over 120": 4}, "percent_of_heat_by_branch": {"1": 32, "2": 23, "3": 25, "4": 2, "5": 2, "6": 1, "7 to 36": 16}, "modes_that_carry_the_most_heat": [{"branch": 3, "at": "q = (0, 0, 1/9)", "equivalent_wavevectors": 2, "frequency_cm-1": 19, "speed_km_per_s": 3.8, "lifetime_ps": 31, "percent_of_heat": 3.1}, {"branch": 2, "at": "q = (1/9, 0, −1/9)", "equivalent_wavevectors": 2, "frequency_cm-1": 12, "speed_km_per_s": 2.1, "lifetime_ps": 77, "percent_of_heat": 2.5}, {"branch": 3, "at": "q = (1/9, 0, 0)", "equivalent_wavevectors": 2, "frequency_cm-1": 20, "speed_km_per_s": 3.7, "lifetime_ps": 17, "percent_of_heat": 1.9}, {"branch": 1, "at": "q = (1/9, 1/5, 0)", "equivalent_wavevectors": 4, "frequency_cm-1": 14, "speed_km_per_s": 1.9, "lifetime_ps": 32, "percent_of_heat": 1.5}, {"branch": 1, "at": "q = (0, 1/5, 0)", "equivalent_wavevectors": 2, "frequency_cm-1": 9, "speed_km_per_s": 1.7, "lifetime_ps": 51, "percent_of_heat": 1.3}, {"branch": 1, "at": "q = (0, 1/5, 1/9)", "equivalent_wavevectors": 4, "frequency_cm-1": 15, "speed_km_per_s": 2.2, "lifetime_ps": 19, "percent_of_heat": 1.3}, {"branch": 3, "at": "q = (1/9, 1/5, −1/9)", "equivalent_wavevectors": 4, "frequency_cm-1": 29, "speed_km_per_s": 3.6, "lifetime_ps": 6.8, "percent_of_heat": 1.1}, {"branch": 1, "at": "q = (1/9, 0, 1/9)", "equivalent_wavevectors": 2, "frequency_cm-1": 18, "speed_km_per_s": 2.1, "lifetime_ps": 42, "percent_of_heat": 1.1}], "heat_capacity_weighted_anharmonic_linewidth_percent_of_frequency": 6.3, "that_linewidth_without_four_phonon_scattering_percent": 3.2, "cubic_forces_at_classical_thermal_displacements_percent_of_harmonic": 29, "four_phonon_percent_of_heat_carrying_phonons_scattering": 15, "tunnelling_percent_of_conductivity": 19}, "ground_state": {"method": "r²SCAN+rVV10", "program": "dft", "energy_above_hull_meV_per_atom": 0, "magnetic_order": "none"}, "notes_on_the_results": {"notes": ["The direction of the lowest principal value lies along b.", "The conductivity would be 17% higher without four-phonon scattering, and unchanged in the relaxation-time approximation.", "Our own correction for the longest sound waves, which phono3py's mesh samples poorly, gives 8% of the conductivity.", "The grains' walls are taken to scatter every phonon. The conductivity in grains includes 0.16 W/(m K) of tunnelling, which was calculated again with the walls' scattering added to the modes' widths. The values by axis within one grain include tunnelling.", "Tunnelling isn't calculated again for the mean values without four-phonon scattering and with one isotope of each element, but is held at 0.16 W/(m K).", "By the fitted force constants, the lowest optical mode at Γ is 64 cm⁻¹, with 79% of its kinetic energy on Rb (59% on Rb1 and 20% on Rb2) and 18% on Th; and the lowest mode of the waves that double the cell, at the zone-boundary point q = (1, 0, 0) ≡ (0, 1, 0), is 37 cm⁻¹, with 51% of its kinetic energy on Th, 35% on Rb (35% on Rb2) and 14% on S (14% on S2). Under 40 cm⁻¹ the fit can be off by tens of cm⁻¹, and can hide a weak instability. A mode can be low because its atoms are heavy, so these shares needn't show which atom is held most loosely.", "At 600 K its phonons are strongly damped. Heat then also shifts their frequencies, which is left out, and can change the value by a third or more.", "A separate calculation of its harmonic spectrum, by frozen waves, found no imaginary mode at its own wavevectors."]}, "run_times": {"this_property": ["Drawing of randomly displaced supercells: 1 s on 4 vCPUs (Intel Xeon).", "r²SCAN+rVV10 single point, 122 runs: from 7 s to 55 s (both of those: 48 atoms, 2×2×2 k-mesh) on 16 vCPUs, summing to 44 min.", "r²SCAN DFPT permittivity and Born charges with their ground state (12 atoms, 24 k-points, further k-points of its own for the field's response): 29 s on 16 vCPUs (Intel Xeon).", "phono3py and FourPhonon, phonon Boltzmann transport with three-phonon scattering and randomly sampled four-phonon processes, after a fit of force constants to given forces (12 atoms, 810 three-phonon q-points): 6.9 min on 16 vCPUs (AMD EPYC).", "Together these used 14 vCPU-hours."]}}